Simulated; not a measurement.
{"material": "amorphous SiO₂/largely crystalline HfO₂ with an oxide layer of 75% Lu and 25% Nb", "family": "dipole layers between amorphous silica and largely crystalline hafnia", "design": {"dopant": "Lu", "codopant": "Nb", "share": 25}, "added_cations_1e14_per_cm2": {"Lu": 5.44, "Nb": 1.81}, "method": "Learned potentials made this structure. NEP89 quenched the two films, and PET-MAD relaxed them, and then, with every mass set to 25 u, melted the middle of the stack at 5000 K, held it at 3200 K for 4.5 ps, cooled it to 1400 K in 9 ps and then to 100 K, and relaxed it. r²SCAN at 500 eV (PAW, Γ point, dipole correction) then relaxed it for up to 12 steps, towards 0.12 eV/Å. Atoms tagged 0 stayed where the potentials put them, and those tagged 2 moved as one body. The undoped stacks' and crystalline oxides' values were calculated beforehand in the DFT code, with the same PAW files. A threshold shift is the vacuum step of a blank, which is the same stack with a layer of HfO₂, less this stack's.", "check_against_measurements": "This method missed its check: for six elements, differences between mean shifts were 0.32 V off, where 0.25 was allowed and predicting no change gives 0.44. That supports a large change's direction, and not its size. The other quantities are unchecked. No measured shift was compared for Lu. No measured shift was compared for Nb.", "limits": "There is no silicon channel, gate metal or fixed charge, and the layer was put at the interface by hand. The potentials have no explicit long-range electrostatics. PET-MAD's energies favour large dipoles more than r²SCAN's do, so it probably exaggerates differences between layers. The slab's free faces can set its gap. The melt's height is fixed by an assumed volume for each oxide, which the added thickness mostly repeats.", "note": "This is one small glass. Its step scatters from glass to glass by 0.6 to 1.2 V, depending on the layer, so only the mean of many is a prediction. A state's shares are as the DFT code divides it among the atoms, and another division would give other shares.", "zero_of_the_shifts": "The blank only adds HfO₂ to HfO₂, which should shift nothing, yet its vacuum step lies 0.26 ± 0.05 V from that of the stack with no layer, for an unknown cause. So the zero of these shifts is unsure by about that much, and those from the blank were mostly more negative than the measured ones. This layer's mean shift is negative from the blank and positive from the stack with no layer, so the calculation doesn't show which way it moves a threshold.", "threshold_shift_of_all_cells_V": {"mean": -0.088, "standard_error": 0.078, "cells": 126, "mean_from_the_stack_with_no_layer": 0.186}, "r2SCAN": {"vacuum_step_hafnia_less_silica_eV": -1.009, "slab_gap_eV": 3.337, "highest_filled_state_shares": {"O": 0.92, "Si": 0.01, "Hf": 0.01, "Lu": 0.05, "Nb": 0.0}, "lowest_empty_state_shares": {"O": 0.31, "Si": 0.0, "Hf": 0.06, "Lu": 0.0, "Nb": 0.62}, "threshold_shift_V": -0.579, "largest_force_left_eV_per_angstrom": 0.083, "dopants": {"Lu": {"effective_coordination_number": 5.09, "oxygen_bond_angstrom": 2.188, "share_of_its_oxygens_on_Si": 0.44, "share_of_its_oxygens_on_Hf": 0.56}, "Nb": {"effective_coordination_number": 5.46, "oxygen_bond_angstrom": 1.989, "share_of_its_oxygens_on_Si": 0.08, "share_of_its_oxygens_on_Hf": 0.92}}, "Si_O_Si_bridges": 44, "oxygens_on_one_Si": 8, "O_O_bonds": 0}, "structure_from_the_learned_potentials": {"cell_angstrom": [10.5, 10.5, 29.0], "elements": "O Si O O Si O O O O O O O Si Si O O Si Si O O Si O O O O O O Si Si O Si Si O Si Si Si O Si O O O Si Si O O O O O Si Si O O Si Si O O O O O O Si O O O O Si O O O O Si O O O O Hf O O Hf O O O O O O O Hf O O O O O O Hf O O O O Hf O O O Hf Hf O O Hf Hf O O O O O O O O Hf O Hf O Hf Hf O Hf O Hf O Hf O Hf Hf O Hf O O Hf O Hf Hf O O Hf O Hf Lu O Lu O O O Lu Lu O O O Nb O O Lu O O O O Nb Lu O", "tags": "1110101000100111000001001001111110110001010111110001001000010100101100101222221122111122212121221122121111222111111212221222212121112121222112111111111111111111111111", "positions_angstrom": [[2.053, 5.392, 10.11], [2.197, 8.457, 12.044], [10.318, 1.503, 10.513], [10.174, 3.996, 5.116], [6.24, 1.851, 11.621], [6.128, 1.006, 5.594], [5.784, 1.743, 10.085], [4.032, 7.667, 8.217], [0.287, 7.834, 7.432], [8.171, 8.088, 7.781], [5.724, 0.393, 12.259], [9.475, 1.37, 5.507], [5.433, 10.312, 6.488], [2.842, 4.198, 9.383], [9.927, 8.643, 9.752], [8.82, 10.127, 11.586], [9.619, 8.668, 8.181], [2.504, 10.096, 6.749], [2.319, 4.42, 5.494], [2.261, 8.677, 5.947], [0.765, 8.012, 5.887], [7.09, 6.918, 9.945], [1.303, 0.606, 6.376], [10.314, 9.224, 5.276], [6.259, 7.126, 12.443], [5.412, 8.695, 6.17], [7.575, 3.194, 5.418], [3.977, 3.194, 11.862], [4.174, 0.099, 11.619], [4.097, 3.836, 10.374], [7.486, 6.567, 11.516], [8.83, 1.019, 10.712], [9.981, 4.05, 9.713], [4.936, 7.294, 6.913], [6.201, 7.257, 14.093], [0.444, 3.017, 10.498], [6.409, 2.52, 7.72], [6.594, 1.3, 8.781], [6.242, 6.45, 7.36], [1.811, 2.898, 9.612], [8.523, 5.543, 8.34], [9.684, 8.752, 11.322], [10.264, 0.127, 6.161], [8.073, 0.935, 9.311], [0.339, 3.545, 12.019], [0.578, 8.895, 12.148], [0.966, 5.846, 17.99], [7.938, 5.096, 11.89], [9.132, 2.937, 5.824], [0.816, 5.0, 5.748], [6.099, 10.469, 7.971], [2.492, 8.137, 10.464], [6.217, 2.586, 6.095], [9.75, 4.507, 8.213], [2.188, 7.244, 13.089], [9.269, 3.171, 7.428], [0.504, 5.069, 7.346], [4.152, 6.164, 6.036], [0.719, 6.55, 5.184], [4.362, 9.81, 10.188], [3.755, 4.588, 6.267], [3.126, 4.05, 12.89], [2.544, 9.824, 8.342], [3.454, 4.271, 7.831], [0.054, 5.675, 13.772], [7.463, 6.754, 8.353], [5.547, 3.061, 12.383], [7.859, 1.88, 11.732], [3.888, 0.28, 6.347], [4.923, 3.544, 5.768], [3.4, 8.803, 9.278], [9.679, 10.195, 7.623], [9.228, 9.411, 14.592], [2.816, 2.463, 21.864], [0.09, 2.454, 22.059], [4.22, 7.704, 22.354], [2.848, 0.706, 23.815], [8.1, 0.706, 23.816], [5.27, 0.657, 18.648], [6.722, 0.652, 20.09], [0.084, 5.951, 22.063], [8.094, 4.205, 23.83], [9.225, 4.239, 20.27], [6.671, 4.016, 20.003], [1.453, 4.28, 19.968], [9.154, 7.622, 20.169], [9.467, 4.201, 22.355], [2.844, 4.203, 23.825], [0.409, 0.699, 23.874], [9.966, 1.019, 16.617], [2.807, 5.948, 21.867], [3.67, 6.128, 17.819], [8.057, 5.949, 21.869], [7.755, 6.0, 19.837], [8.066, 2.465, 21.869], [0.09, 9.449, 22.055], [3.999, 0.725, 20.25], [3.887, 7.66, 20.179], [1.557, 2.454, 23.447], [8.096, 7.702, 23.82], [1.443, 7.765, 19.55], [5.655, 7.709, 23.884], [2.56, 6.03, 19.608], [8.337, 2.147, 16.24], [7.302, 6.093, 14.593], [3.963, 4.296, 20.055], [4.22, 4.205, 22.354], [6.808, 2.457, 23.451], [5.336, 9.454, 22.063], [1.183, 9.742, 18.01], [9.312, 0.68, 20.005], [9.389, 7.438, 16.282], [6.256, 5.818, 18.434], [9.195, 9.341, 18.059], [1.05, 2.489, 18.249], [0.405, 7.702, 23.879], [10.4, 4.236, 18.632], [5.66, 0.705, 23.877], [9.472, 7.7, 22.351], [5.653, 4.205, 23.883], [2.592, 9.47, 19.702], [4.226, 0.707, 22.35], [2.844, 7.702, 23.822], [6.804, 5.954, 23.455], [5.341, 2.458, 22.062], [2.573, 2.499, 19.735], [5.333, 5.957, 22.068], [7.924, 9.346, 19.728], [2.814, 9.452, 21.866], [7.947, 9.023, 16.289], [5.328, 3.989, 18.468], [1.487, 0.74, 19.931], [1.556, 9.449, 23.447], [6.609, 9.625, 18.068], [8.066, 9.452, 21.867], [7.808, 2.383, 19.789], [0.402, 4.201, 23.881], [9.477, 0.701, 22.349], [6.806, 9.454, 23.449], [1.514, 7.741, 16.045], [8.651, 4.213, 15.833], [1.552, 5.949, 23.451], [9.058, 2.65, 18.221], [0.302, 7.818, 17.728], [8.995, 4.257, 13.515], [6.728, 8.761, 14.457], [1.598, 5.29, 12.223], [3.982, 2.361, 18.255], [8.573, 2.165, 14.248], [8.829, 7.536, 11.903], [0.035, 7.686, 14.445], [3.099, 6.406, 15.784], [6.674, 7.777, 19.977], [8.741, 5.535, 18.1], [7.296, 0.475, 15.82], [7.404, 5.572, 16.525], [3.528, 1.591, 11.675], [5.993, 4.357, 16.491], [5.273, 7.776, 18.379], [6.783, 7.439, 16.73], [6.541, 2.26, 18.056], [3.208, 9.646, 12.509], [3.976, 9.585, 18.24], [0.054, 0.743, 18.39], [7.809, 0.149, 13.741], [4.744, 6.968, 14.746]]}, "structure_after_r2SCAN": {"cell_angstrom": [10.5, 10.5, 29.0], "elements": "O Si O O Si O O O O O O O Si Si O O Si Si O O Si O O O O O O Si Si O Si Si O Si Si Si O Si O O O Si Si O O O O O Si Si O O Si Si O O O O O O Si O O O O Si O O O O Si O O O O Hf O O Hf O O O O O O O Hf O O O O O O Hf O O O O Hf O O O Hf Hf O O Hf Hf O O O O O O O O Hf O Hf O Hf Hf O Hf O Hf O Hf O Hf Hf O Hf O O Hf O Hf Hf O O Hf O Hf Lu O Lu O O O Lu Lu O O O Nb O O Lu O O O O Nb Lu O", "tags": "1110101000100111000001001001111110110001010111110001001000010100101100101222221122111122212121221122121111222111111212221222212121112121222112111111111111111111111111", "positions_angstrom": [[2.085, 5.365, 10.055], [2.297, 8.413, 11.965], [10.373, 1.458, 10.413], [10.174, 3.996, 5.116], [6.317, 1.806, 11.614], [6.128, 1.006, 5.594], [5.807, 1.75, 10.09], [4.032, 7.667, 8.217], [0.287, 7.834, 7.432], [8.171, 8.088, 7.781], [5.799, 0.336, 12.22], [9.475, 1.37, 5.507], [5.433, 10.312, 6.488], [2.892, 4.166, 9.376], [9.994, 8.603, 9.727], [8.93, 10.086, 11.525], [9.619, 8.668, 8.181], [2.504, 10.096, 6.749], [2.319, 4.42, 5.494], [2.261, 8.677, 5.947], [0.765, 8.012, 5.887], [7.076, 6.9, 9.928], [1.303, 0.606, 6.376], [10.314, 9.224, 5.276], [6.348, 6.916, 12.432], [5.412, 8.695, 6.17], [7.575, 3.194, 5.418], [4.071, 3.163, 11.909], [4.235, 0.08, 11.601], [4.118, 3.834, 10.425], [7.565, 6.463, 11.446], [8.889, 0.98, 10.651], [10.046, 4.013, 9.688], [4.936, 7.294, 6.913], [6.474, 7.038, 14.071], [0.526, 2.959, 10.418], [6.409, 2.52, 7.72], [6.594, 1.3, 8.781], [6.242, 6.45, 7.36], [1.892, 2.847, 9.544], [8.523, 5.543, 8.34], [9.754, 8.678, 11.294], [10.264, 0.127, 6.161], [8.076, 0.899, 9.283], [0.5, 3.454, 11.95], [0.669, 8.783, 12.092], [1.643, 5.527, 17.659], [8.092, 4.99, 11.699], [9.132, 2.937, 5.824], [0.816, 5.0, 5.748], [6.099, 10.469, 7.971], [2.549, 8.1, 10.401], [6.217, 2.586, 6.095], [9.75, 4.507, 8.213], [2.378, 7.182, 12.975], [9.269, 3.171, 7.428], [0.504, 5.069, 7.346], [4.152, 6.164, 6.036], [0.719, 6.55, 5.184], [4.4, 9.817, 10.156], [3.755, 4.588, 6.267], [3.253, 4.009, 12.978], [2.544, 9.824, 8.342], [3.454, 4.271, 7.831], [0.181, 5.637, 13.553], [7.463, 6.754, 8.353], [5.644, 3.011, 12.402], [7.932, 1.844, 11.674], [3.888, 0.28, 6.347], [4.923, 3.544, 5.768], [3.435, 8.816, 9.25], [9.679, 10.195, 7.623], [9.505, 9.222, 14.383], [3.483, 2.181, 21.6], [0.757, 2.173, 21.795], [4.887, 7.422, 22.09], [3.515, 0.424, 23.551], [8.767, 0.425, 23.552], [5.875, 0.391, 18.385], [7.339, 0.391, 19.836], [0.751, 5.669, 21.799], [8.761, 3.924, 23.566], [9.874, 3.964, 20.012], [7.301, 3.759, 19.768], [2.07, 3.988, 19.715], [9.838, 7.356, 19.844], [10.134, 3.92, 22.091], [3.511, 3.921, 23.561], [1.076, 0.418, 23.61], [10.495, 0.765, 16.368], [3.474, 5.667, 21.603], [4.328, 5.738, 17.677], [8.724, 5.667, 21.605], [8.413, 5.717, 19.583], [8.734, 2.183, 21.605], [0.758, 9.168, 21.791], [4.629, 0.444, 19.986], [4.512, 7.376, 19.943], [2.225, 2.172, 23.183], [8.764, 7.42, 23.556], [2.071, 7.447, 19.301], [6.322, 7.427, 23.62], [3.188, 5.728, 19.408], [8.846, 1.92, 16.047], [7.659, 5.876, 14.42], [4.594, 3.99, 19.845], [4.887, 3.924, 22.09], [7.476, 2.175, 23.187], [6.003, 9.172, 21.798], [1.709, 9.424, 17.807], [9.948, 0.44, 19.757], [9.834, 7.233, 16.118], [6.92, 5.533, 18.191], [9.731, 9.141, 17.831], [1.668, 2.202, 17.973], [1.072, 7.421, 23.615], [11.038, 3.956, 18.361], [6.327, 0.424, 23.613], [10.139, 7.418, 22.087], [6.32, 3.924, 23.619], [3.186, 9.188, 19.445], [4.893, 0.426, 22.086], [3.512, 7.42, 23.558], [7.471, 5.673, 23.19], [6.008, 2.176, 21.798], [3.191, 2.209, 19.476], [6.0, 5.675, 21.804], [8.504, 9.084, 19.496], [3.481, 9.171, 21.602], [8.404, 8.795, 16.116], [5.931, 3.728, 18.241], [2.113, 0.462, 19.662], [2.224, 9.168, 23.183], [7.154, 9.328, 17.874], [8.733, 9.171, 21.603], [8.43, 2.128, 19.546], [1.07, 3.919, 23.617], [10.144, 0.42, 22.085], [7.474, 9.172, 23.185], [1.938, 7.494, 15.907], [9.196, 3.993, 15.621], [2.22, 5.668, 23.187], [9.665, 2.422, 17.974], [0.766, 7.522, 17.603], [9.198, 4.13, 13.314], [6.995, 8.559, 14.382], [1.763, 5.231, 12.161], [4.586, 2.096, 18.0], [8.875, 1.946, 14.064], [8.852, 7.489, 11.828], [0.426, 7.578, 14.306], [3.403, 6.026, 15.775], [7.32, 7.485, 19.739], [9.418, 5.325, 17.861], [7.72, 0.279, 15.749], [7.951, 5.336, 16.326], [3.602, 1.573, 11.7], [6.579, 4.072, 16.27], [5.851, 7.484, 18.164], [7.29, 7.184, 16.525], [7.151, 2.01, 17.832], [3.254, 9.624, 12.465], [4.544, 9.311, 17.987], [0.637, 0.475, 18.122], [7.984, -0.039, 13.645], [5.074, 6.691, 14.81]]}, "run_times": ["melt and quench of 2 cells with the learned potential PET-MAD, 64 runs (166 atoms): 3,004 to 6,030 s each on 4 vCPUs (AMD EPYC).", "r²SCAN relaxation, 127 runs (166 atoms): 113 to 1,209 s each on 16 vCPUs (AMD EPYC, Intel Xeon).", "HSE06 single point, 4 runs (166 atoms): 428 to 587 s each on 16 vCPUs (AMD EPYC)."]}